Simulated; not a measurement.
{"formula": "Ba2Si", "space_group": "Pnma", "property": "point defect", "of": {"defect": "Sr on Ba's site", "site": ["Ba", "4c", 0.1464, 0.25, 0.5835]}, "method": {"name": "r²SCAN supercell at one k-point, searched from several starting structures in PBEsol, corrected for its size, and set against HSE06's band edges", "program": "VASP 6.6.1, with our DFT code for the band edges and the permittivity, and pydefect 0.10.1 for the correction"}, "notes": ["An electron that might trap itself beside it wasn't sought. Only the nearest neighbours are listed, so longer bonds may be left out."], "caution": "Some of these results are doubtful; see the notes after them.", "values": {"host_band_gap_eV": 0.3, "stable_charges": [0], "transition_levels": [], "formation_energy_with_fermi_level_at_valence_band_top_eV": {"0": -0.04}, "formation_energy_with_fermi_level_in_mid_gap_eV": -0.04, "growth_for_these_energies": {"favours_the_defect": "most", "chemical_potentials_from_elements_at_0_K_eV": {"Sr": -0.08, "Ba": 0.0}, "in_equilibrium_with": ["solid BaSrSi (structure by analogy)"]}}, "structure": {"cell": {"a": 8.465, "b": 5.411, "c": 10.121}, "sites": [["Ba", "4c", 0.0189, 0.25, 0.1715], ["Ba", "4c", 0.1464, 0.25, 0.5835], ["Si", "4c", 0.2492, 0.25, 0.9003]], "relaxed_in": "r²SCAN", "starting_structure": "a calculated one from the Materials Project"}, "ground_state": {"method": "r²SCAN", "program": "our DFT code", "energy_above_hull_meV_per_atom": 0, "magnetic_order": "none"}, "notes_on_the_results": {"notes": ["Charges from +4 to −2 were calculated, in a supercell of 48 atoms whose images lie 13.2 Å apart. There, at one mean-value k-point, away from Γ, VASP relaxed 27 defect structures with PBEsol, and then, with r²SCAN, the best at each charge that the defect held. A relaxation stops, often at its first step in the second functional, once it is predicted to gain under 4 meV more in the first or 8 meV in the second, and that gain is counted. One that runs out of steps may have up to 50 meV left. The size correction (after Kumagai and Oba) uses a static permittivity of 26 to 39 by axis, from our DFT code's perturbation theory with r²SCAN. That functional gives this crystal a direct gap of only 0.16 eV, so the permittivity is a rough one, from a coarse k-mesh that avoids the points of high symmetry. Of two sites it is on the one that is lowest at a charge of 0, by 0.14 eV in PBEsol. Its other charges were started only there, and on another site its levels may differ.", "Aligned by the mean electrostatic potential, HSE06's valence-band top lies 0.18 eV below r²SCAN's, and its conduction-band bottom level with r²SCAN's, whose gap is 0.13 eV with the supercell's settings. Unless it is said below, a deep level stays put while those edges move, so its depth changes by that edge's shift.", "The defect is neutral at every Fermi level, with no level in the gap.", "At a charge of 0, it has 4 Si at 3.27 to 3.32 Å and 6 Ba at 3.91 to 4.01 Å, where Ba had 4 Si at 3.32 to 3.40 Å and 6 Ba at 3.93 to 4.04 Å.", "With the Fermi level at the valence-band top, the formation energy is 1.90 eV at a charge of +4, 1.49 eV at +3, 1.36 eV at +2 and 1.42 eV at +1. By these runs those charges are never stable, and in a larger cell the defect may not keep them.", "When neutral it costs about nothing, so it mixes freely with the host.", "The remaining notes are on the crystal's structure and ground state.", "In r²SCAN, a gap as narrow as this crystal's is often half the real one, or less."], "on_the_method": {"known_error": "This sort of defect wasn't checked systematically, but donors' levels deeper than 0.1 eV were 0.4 eV from measured ones on average, and anion vacancies' 0.6 eV; formation energies were 0.5 eV off for Schottky and Frenkel pairs, nearly all in halides, and a like calculation of neutral oxygen vacancies was 0.8 eV off."}}, "run_times": {"this_property": ["Our DFT code, r²SCAN single point, 2 runs (12 atoms): 10 s (24 k-points) and 18 s (90 k-points) on 4 vCPUs (Intel Xeon).", "Our DFT code, HSE06 single point with band energies, 2 runs (12 atoms, 32 k-points): 69 s (bands at 2 k-points) and 92 s (bands at 4 k-points) on 32 vCPUs (Intel Xeon).", "Our DFT code, r²SCAN single point with band energies (12 atoms, 54 k-points, bands at 4 k-points): 15 s on 4 vCPUs (Intel Xeon).", "Our DFT code, r²SCAN DFPT permittivity and Born charges with their ground state (12 atoms, 24 k-points): 3.1 min on 16 vCPUs (Intel Xeon).", "Our DFT code, r²SCAN DFPT Γ-point phonons with their ground state (12 atoms, 24 k-points): 5.2 min on 16 vCPUs (Intel Xeon).", "pydefect, finite-size charge corrections, 27 runs: 2 to 4 s each on 4 vCPUs, summing to 64 s.", "Its runs, timed or not, include those on the perfect crystal, and any on an element, but not those behind its hull of competing phases."]}}